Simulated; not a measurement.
{"formula": "MnPdPtZn", "space_group": "I-4m2", "property": "Bader charges", "method": {"name": "r²SCAN, with Bader's analysis of the density", "program": "our DFT code", "known_error": "In our tests on over 100 crystals, our DFT code's and VASP's mean charges of an element differed by 0.01 e in the median, and by about 0.3 e at most, in perchlorates, where our DFT code's match a calculation with all the electrons."}, "notes": ["A Bader charge is not an oxidation state: in a salt it's usually smaller, and in an alloy it also counts how the atoms share the space.", "Our own script averages the atoms' charges, and gives any maximum of the density on a bond between two like atoms of a non-metal or metalloid to those atoms.", "Electrons between the atoms, as in an electride, count as an atom's unless the density has a maximum there.", "The values leave out spin–orbit coupling.", "The remaining notes are on the crystal's structure and ground state.", "r²SCAN can give a metal moments that are too large, or that the real one lacks, and can choose the wrong order."], "caution": "The crystal's structure or ground state is in some doubt; see the notes after the results.", "structure": {"cell": {"a": 4.066, "c": 6.959}, "sites": [["Mn", "2a", 0, 0, 0], ["Pd", "2c", 0, 0.5, 0.25], ["Pt", "2d", 0, 0.5, 0.75], ["Zn", "2b", 0, 0, 0.5]], "relaxed_in": "r²SCAN", "starting_structure": "a calculated one from the Alexandria database"}, "values": {"mean_charges_e": {"Mn": 0.97, "Pd": -0.46, "Pt": -1.0, "Zn": 0.49}, "mean_basin_volumes_Å3": {"Mn": 10.3, "Pd": 16.4, "Pt": 19.7, "Zn": 11.0}}, "ground_state": {"method": "r²SCAN", "program": "our DFT code", "energy_above_hull_meV_per_atom": 30, "magnetic_order": "antiferromagnetic"}, "notes_on_the_results": {"notes": ["The remaining notes are on the crystal's structure and ground state.", "The crystal's relaxation began in space group F-43m with 4 atoms in the primitive cell, and didn't keep that symmetry.", "Against the structure on which the magnetic orders were first compared, the lowest one's relaxation strains the crystal by up to 12.5%."]}, "run_times": {"this_property": ["Our DFT code, r²SCAN single point with Bader charges (8 atoms, 720 k-points, spin-polarised): 72 s on 4 vCPUs (Intel Xeon)."]}}